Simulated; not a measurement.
{"formula": "K6PtF12", "space_group": "R-3", "property": "magnetic ordering temperature, exchange couplings and magnons", "method": {"name": "r²SCAN linear response, with a classical Monte Carlo", "program": "The DFT code and UppASD 6.0.2", "known_error": "Our tests had too few crystals with such spins to give its error, but a weak ferromagnet's temperature can be over ten times too high."}, "notes": ["These values belong to the calculated collinear order, which may well not be the real one, and another order would have others.", "The spins are turned slightly, with all the electrons free to relax, and the energy is mapped on E = −Σ J e·e over pairs of unit vectors, so a positive J favours parallel spins.", "The response is on a k-mesh of 275 points, with 202 empty bands and a smearing of 0.1 eV.", "The Curie–Weiss temperature is much rougher than an ordering temperature, and can have the wrong sign where couplings compete.", "An element's sites are numbered as they come in the structure.", "The values leave out spin–orbit coupling.", "The remaining notes are on the crystal's structure and ground state.", "Without a U, r²SCAN can turn an insulating oxide or halide with moments into a metal.", "r²SCAN can give a metal moments that are too large, or that the real one lacks, and can choose the wrong order."], "caution": "Some of these results are doubtful; see the notes after them.", "structure": {"cell": {"a": 10.953, "c": 10.395}, "sites": [["K", "18f", 0.0736, 0.2635, 0.6513], ["Pt", "3a", 0, 0, 0], ["F", "18f", 0.0452, 0.1663, 0.8973], ["F", "18f", 0.0722, 0.2535, 0.3979]], "relaxed_in": "r²SCAN", "starting_structure": "a calculated one from the Alexandria database"}, "values": {"curie_temperature_K": null}, "ground_state": {"method": "r²SCAN", "program": "dft", "energy_above_hull_meV_per_atom": 64, "magnetic_order": "ferromagnetic", "kind_of_order_is_decided_in_this_method": false}, "notes_on_the_results": {"notes": ["None of the figures below is given as a value, since its spins lie on molecules or small clusters, whose atoms turn together, and the model takes each atom for a spin of its own.", "No d or f shell in it has a moment of over 0.25 μB, so the model takes the atoms with the largest moments for its spins. Such moments needn't act as rigid spins, so its temperatures may be far off.", "An oxide or a halide without a gap is often a false metal, whose couplings can be far from the real crystal's.", "In this calculation it is a metal. Its spins are F2 0.33 μB, with what they induce around them.", "The chief couplings in meV, each with the first atom's number of such neighbours: F2–F2 +125.2 (1 at 2.35 Å), +2.3 (2 at 3.26 Å), −1.0 (2 at 4.27 Å).", "All of one atom's couplings add up to: F2 +129 meV. The model fades them out between 7 and 14 Å, and each sum is of the faded ones, though the chief couplings are given whole.", "In the model this order is stable against every small turn, so no spiral, canting or other order lies lower.", "In a classical Monte Carlo (UppASD) it is disordered even at a twenty-fifth of the 498 K of mean field, so no ordering temperature or magnons are given. Its couplings of over a twentieth of the strongest join the spins only into small groups. The Curie–Weiss temperature is +498 K.", "The remaining notes are on the crystal's structure and ground state.", "The magnetic order is undecided, since the lowest states are too close to rank with confidence.", "The ground state's Fermi level lies less than 0.1 eV below a gap of about 3.1 eV, with 2 holes between them for every 19 atoms.", "Spin–orbit coupling takes the ground state's density of states at the Fermi level from 0.67 to 0.98 per eV per atom. So large a change may come from a sharp peak, and is then unreliable."]}, "run_times": {"this_property": ["r²SCAN single point (19 atoms, 54 k-points, spin-polarised, light settings): 7 s on 16 vCPUs (Intel Xeon).", "r²SCAN single point with exchange couplings (19 atoms, 275 k-points, spin-polarised): 55 min on 16 vCPUs (Intel Xeon).", "UppASD, classical Heisenberg Monte Carlo temperature scan with the model's ground state and spin waves (6 spins and 558 couplings per cell, supercells of some thousands of spins): 7 s on 16 vCPUs (AMD EPYC).", "Together these used 15 vCPU-hours."]}}